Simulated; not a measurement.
{"formula": "KNaMoO2F4", "space_group": "P4/nmm", "property": "orbital make-up of the electronic states", "method": {"name": "r²SCAN, with Löwdin's projections of the states", "program": "our DFT code", "known_error": "In our tests on 61 crystals, our DFT code and VASP agreed within 0.05 eV on a centre and 1 point on a share nine times in ten, but another choice of orbitals often changes a share by 10 to 60% of itself, and typically moves a centre by 0.1 eV, or by 0.3 for an early metal's d and 0.7 for a metal's p."}, "notes": ["Our DFT code projects the states on free atoms' orbitals, made orthogonal by Löwdin's method, and our own script averages over energy, so counts and shares are approximate.", "A shell's centre is the mean energy of the middle 80% of its filled states, over all its element's atoms, and its marks are the means around their 10% and 90% points. Its count includes its share of the bonds, so a formally empty shell has one too.", "What a shell has below the lowest energy that is counted, as in the 2s bands of N, O and F, is left out, so its count can be short.", "Energies are from the valence-band top, and states are counted down to −12 eV, or −17 for K 3p. A shell may have gaps between its marks, so its centre is a mean and needn't be a level. Weight in a distant band can pull a mark far out, and the centre too.", "The shares of the highest filled and the lowest empty state are means over any states that are degenerate with them. Those within 0.3 eV can differ, since a flatter band nearby can outweigh that state.", "The rest of the states lies in shells that aren't named, such as most elements' outer s, or in no orbital, as between the atoms. Most metals' empty p shells aren't projected on, so their neighbours' counts and shares take in part of that weight.", "The remaining notes are on the crystal's structure and ground state.", "The gap in r²SCAN is typically 20 to 30% too narrow, by our tests."], "values": {"filled_shells": {"K 3p": {"electrons_per_atom": 6.0, "centre_eV": -11.3, "lower_mark_eV": -11.4, "upper_mark_eV": -11.2}, "Mo 4d": {"electrons_per_atom": 3.2, "centre_eV": -4.41, "lower_mark_eV": -6.0, "upper_mark_eV": -1.4}, "O 2p": {"electrons_per_atom": 4.8, "centre_eV": -1.09, "lower_mark_eV": -3.8, "upper_mark_eV": -0.1}, "F 2p": {"electrons_per_atom": 5.6, "centre_eV": -4.0, "lower_mark_eV": -5.7, "upper_mark_eV": -2.5}}, "shares_within_0.3_eV_of_the_valence_band_top_percent": {"O 2p": 93, "F 2p": 2, "the rest": 5}, "shares_within_0.3_eV_of_the_conduction_band_bottom_percent": {"Mo 4d": 72, "F 2p": 24, "the rest": 4}, "shares_of_the_highest_filled_state_percent": {"O 2p": 94, "F 2p": 3, "the rest": 4}, "shares_of_the_lowest_empty_state_percent": {"Mo 4d": 72, "F 2p": 23, "the rest": 6}}, "structure": {"origin_choice": 2, "cell": {"a": 5.953, "c": 8.307}, "sites": [["K", "2a", 0.75, 0.25, 0], ["Na", "2c", 0.25, 0.25, 0.2755], ["Mo", "2c", 0.25, 0.25, 0.7593], ["O", "2c", 0.25, 0.25, 0.5489], ["O", "2c", 0.25, 0.25, 0.9789], ["F", "8j", 0.0206, 0.0206, 0.7673]], "relaxed_in": "r²SCAN", "starting_structure": "a calculated one from the Materials Project"}, "ground_state": {"method": "r²SCAN", "program": "our DFT code", "energy_above_hull_meV_per_atom": 158, "magnetic_order": "none"}, "notes_on_the_results": {"notes": ["The highest energy at which K 3p holds most of the states is −11.24 eV, and the next band begins 4.90 eV above that."]}, "run_times": {"this_property": ["Our DFT code, r²SCAN single point with density of states (18 atoms, 75 k-points, 700-point k-mesh for the density of states): 21 s on 16 vCPUs (AMD EPYC)."]}}